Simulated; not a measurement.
{"formula": "TbRu2P2", "space_group": "I4/mmm", "property": "Bader charges", "method": {"name": "r²SCAN, with Bader's analysis of the density", "program": "our DFT code", "known_error": "In our tests on ten compounds of lanthanides with 4f in the core, our DFT code's charge on the lanthanide was 0.03 to 0.08 e higher than VASP's, and no other element's differed by more."}, "notes": ["A Bader charge is not an oxidation state: in a salt it's usually smaller, and in an alloy it also counts how the atoms share the space.", "Our own script averages the atoms' charges, and gives any maximum of the density on a bond between two like atoms of a non-metal or metalloid to those atoms.", "Electrons between the atoms, as in an electride, count as an atom's unless the density has a maximum there.", "The remaining notes are on the crystal's structure and ground state.", "Tb is calculated as trivalent, with its 4f electrons held in the core, so their moment and levels are left out. Its PAW file is pslibrary's, regenerated with an added f projector that was set by agreement with VASP."], "structure": {"cell": {"a": 4.033, "c": 9.575}, "sites": [["Tb", "2a", 0, 0, 0], ["Ru", "4d", 0, 0.5, 0.25], ["P", "4e", 0, 0, 0.3739]], "relaxed_in": "r²SCAN", "starting_structure": "a calculated one from the Materials Project"}, "values": {"mean_charges_e": {"Tb": 1.65, "Ru": -0.31, "P": -0.52}, "mean_basin_volumes_Å3": {"Tb": 15.6, "Ru": 15.9, "P": 15.2}}, "ground_state": {"method": "r²SCAN", "program": "our DFT code", "energy_above_hull_meV_per_atom": 0, "magnetic_order_without_4f_moments": "none"}, "run_times": {"this_property": ["Our DFT code, r²SCAN single point with Bader charges (5 atoms, 1,152 k-points): 14 s on 4 vCPUs (AMD EPYC)."]}}